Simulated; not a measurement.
{"formula": "RbPb2P5O15", "space_group": "Pc", "property": "elastic stiffness", "method": {"name": "r²SCAN, from the stresses under small strains with the atoms relaxed, at 0 K", "program": "dft", "known_error": "In our tests of r²SCAN on semiconductors and insulators without moments, the bulk modulus was typically 6% from the measured one (167 crystals), and the shear modulus 4%, mostly too high (57)."}, "notes": ["The values leave out spin–orbit coupling.", "The remaining notes are on the crystal's structure and ground state.", "The gap in r²SCAN is typically 20 to 30% too narrow, by our tests.", "With spin–orbit coupling a gap in r²SCAN is usually too narrow, so it needn't be nearer the real one than the gap without."], "caution": "Some of these results are doubtful; see the notes after them.", "structure": {"cell": {"a": 8.582, "b": 7.149, "c": 13.67, "beta": 128.18}, "sites": [["Rb", "2a", 0.0072, 0.1396, 0.0059], ["Pb", "2a", 0.19, 0.3326, 0.3681], ["Pb", "2a", 0.596, 0.3517, 0.2851], ["P", "2a", 0.1044, 0.3957, 0.6029], ["P", "2a", 0.4061, 0.1401, 0.992], ["P", "2a", 0.4298, 0.1516, 0.7887], ["P", "2a", 0.7675, 0.3607, 0.6168], ["P", "2a", 0.8166, 0.0358, 0.1959], ["O", "2a", 0.019, 0.4328, 0.471], ["O", "2a", 0.2079, 0.447, 0.1945], ["O", "2a", 0.2461, 0.2182, 0.6496], ["O", "2a", 0.2977, 0.0329, 0.4786], ["O", "2a", 0.3413, 0.2106, 0.861], ["O", "2a", 0.3895, 0.3014, 0.0551], ["O", "2a", 0.4377, 0.0562, 0.2841], ["O", "2a", 0.5741, 0.3542, 0.4893], ["O", "2a", 0.6041, 0.2705, 0.834], ["O", "2a", 0.6338, 0.0929, 0.0575], ["O", "2a", 0.799, 0.1116, 0.2904], ["O", "2a", 0.7918, 0.1849, 0.6985], ["O", "2a", 0.8268, 0.4724, 0.1976], ["O", "2a", 0.9338, 0.3067, 0.6021], ["O", "2a", 0.9984, 0.0843, 0.2099]], "relaxed_in": "r²SCAN", "starting_structure": "a measured one from the Crystallography Open Database"}, "values": {"bulk_modulus_GPa": null, "shear_modulus_GPa": null, "young_modulus_GPa": null, "poisson_ratio": null, "elastically_stable": null, "elastic_constants_GPa": null, "density_g_per_cm3": 4.51}, "ground_state": {"method": "r²SCAN", "program": "dft", "energy_above_hull_meV_per_atom": 10, "magnetic_order": "none"}, "notes_on_the_results": {"notes": ["A strain of about 1% moves atoms by up to 0.54 Å, too far for the stresses to be taken as linear in it, so there are no reliable elastic constants. The crystal is very soft along that motion, or unstable. Atoms of the site O14, counting that element's sites in the structure's order, move furthest, one of them roughly along [1−11], under the strain ε₂ = +1%, ε₄ = −1.5% (x along a and y in the plane of a and b).", "A linear fit to the stresses all the same gives, in GPa, C₁₁ = 64.3, C₁₂ = 23.1, C₁₃ = 27.1, C₂₂ = 40.2, C₂₃ = 9.7, C₃₃ = 40.5, C₄₄ = 18.9, C₅₅ = 19.1, C₆₆ = 10.9, C₁₅ = −1.2, C₂₅ = 3.4, C₃₅ = −2.8, C₄₆ = 2.7 (atoms relaxed under strains of about 1%, x along a and y in the plane of a and b). Hill's mean of those gives a bulk modulus of 27.2 GPa and a shear modulus of 14.6 GPa. These numbers may be far off, and don't count as results.", "The remaining notes are on the crystal's structure and ground state.", "The ground state's band edges weren't searched for again with spin–orbit coupling, so its gap with that may be too wide."]}, "run_times": {"this_property": ["r²SCAN relaxation in a fixed cell for the elastic constants, 8 runs (46 atoms, 36 k-points): from 2.1 min (10 steps) to 6.0 min (19 steps) on 16 vCPUs, summing to 28 min."]}}